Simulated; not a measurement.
{"formula": "NbVW", "space_group": "Imma", "property": "relaxed structure and formation energy", "method": {"name": "r²SCAN", "program": "dft", "known_error": "On alloys and other crystals with few anions or none in our tests, it missed measured formation enthalpies by 0.05 eV per atom and volumes by 1.5% on average. Its competing phases and elements may have used any of our builds. Put on one zero, their energies agreed within 0.13 meV per atom in nine of ten, but about one magnetic run in fifty ended in another state."}, "notes": ["A learned potential took the relaxation's first steps, and DFT finished it. No distortion of lower symmetry was looked for, except any that an order of spins or orbitals brings, so the crystal may be unstable against one.", "The values with spin–orbit coupling rest on a further run, with no atom moved. All the others leave it out.", "The hull is built from a list of measured and predicted phases of these elements, in the same method. Most of those were relaxed by a learned potential and then loosely by DFT, which in a few left the potential's cell as it was.", "In our tests the cohesive energies of 22 transition metals missed by 0.4 eV per atom on average, and a compound carries its elements' errors in proportion.", "The states at the Fermi level are averaged over about 0.1 eV.", "The formation energy is relative to bcc Nb, bcc V and bcc W.", "Our list of phases has no other structure of this formula, so none was compared."], "structure": {"cell": {"a": 5.127, "b": 5.215, "c": 7.292}, "sites": [["Nb", "4e", 0, 0.25, 0.625], ["V", "4c", 0.25, 0.25, 0.25], ["W", "4a", 0, 0, 0]], "relaxed_in": "r²SCAN", "before_relaxation": {"source": "a guess, made by putting other elements into another crystal's structure, and relaxing or resizing it with learned potentials", "space_group": "Imma", "cell": {"a": 5.141, "b": 5.218, "c": 7.296}, "sites": [["Nb", "4e", 0, 0.25, 0.6242], ["V", "4c", 0.25, 0.25, 0.25], ["W", "4a", 0, 0, 0]]}}, "values": {"formation_energy_eV_per_atom": -0.068, "energy_above_hull_meV_per_atom": 13, "cohesive_energy_eV_per_atom": 6.43, "band_gap_eV": 0.0, "states_at_fermi_level_per_eV_per_atom": 0.45, "unenhanced_sommerfeld_coefficient_mJ_per_K2_per_mol_of_atoms": 1.06, "density_g_per_cm3": 11.16, "volume_Å3_per_atom": 16.25, "magnetic_order": "none", "formation_energy_with_spin_orbit_eV_per_atom": -0.06, "band_gap_with_spin_orbit_eV": 0.0, "states_at_fermi_level_with_spin_orbit_per_eV_per_atom": 0.46, "dimensions_of_bonding": 3, "is_polar": false, "nearest_neighbours_Å": {"V–V": 2.56, "V–W": 2.58, "Nb–W": 3.02}, "neighbours": {"Nb": "6 W (4 at 3.02 and 2 at 3.03 Å), 6 V (2 at 3.02 and 4 at 3.04 Å) and 4 Nb (2 at 3.15 and 2 at 3.18 Å)", "V": "2 V at 2.56 Å, 4 W at 2.58 Å and 6 Nb (2 at 3.02 and 4 at 3.04 Å) [icosahedron]", "W": "4 V at 2.58 Å, 2 W at 2.61 Å and 6 Nb (4 at 3.02 and 2 at 3.03 Å) [icosahedron]"}, "lowest_mixture_of_other_formulas": [{"formula": "Nb2V3W", "space_group": "R-3m", "share_of_atoms": 0.571, "formation_energy_eV_per_atom": -0.089, "structure_is_from": "Alexandria"}, {"formula": "NbW", "space_group": "Fd-3m", "share_of_atoms": 0.286, "formation_energy_eV_per_atom": -0.058, "structure_is_from": "OQMD"}, {"formula": "VW2", "space_group": "I4/mmm", "share_of_atoms": 0.143, "formation_energy_eV_per_atom": -0.096, "structure_is_from": "OQMD"}], "energy_above_that_mixture_meV_per_atom": 13}, "notes_on_the_results": {"notes": ["The relaxed crystal is itself among the listed phases, one built by analogy with a form of NbVCr.", "No lower state came from starting with parallel or opposed spins."]}, "run_times": {"relaxation_and_ground_state": ["The learned potential PET-OMat, first guess at the structure, which DFT may not use (6 atoms): 10 s on 4 vCPUs (Intel Xeon).", "r²SCAN single point, 10 runs: from 7 s (6 atoms, 7×7×7 k-mesh, light settings) to 27 s (12 atoms, 192 k-points, spin-polarised, light settings) on 4 vCPUs, summing to 2.5 min.", "r²SCAN single point, 2 runs (12 atoms, 192 k-points, spin-polarised, light settings): 12 to 17 s each on 16 vCPUs (AMD EPYC).", "r²SCAN relaxation (6 atoms, 432 k-points, 4 steps): 13 s on 4 vCPUs (Intel Xeon).", "r²SCAN single point with band energies (6 atoms, 8×8×8 k-mesh, bands at 371 k-points): 7 s on 16 vCPUs (AMD EPYC).", "r²SCAN single point with density of states (6 atoms, 192 k-points, 1,536-point k-mesh for the density of states): 16 s on 4 vCPUs (AMD EPYC).", "r²SCAN+SOC single point with density of states (6 atoms, 192 k-points, 1,536-point k-mesh for the density of states): 16 s on 16 vCPUs (AMD EPYC).", "Together these used 26 vCPU-minutes."]}}